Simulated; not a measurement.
{"formula": "YHfP2", "space_group": "R-3m", "property": "plasma frequency and Fermi velocity", "method": {"name": "r²SCAN", "program": "The DFT code and BoltzTraP2 26.3.1", "known_error": "In our tests on 28 metals, its plasma frequencies missed the measured ones by 13% in the median and were mostly too high, most of all in the magnets Fe and FeSn, at 1.7 and 2.6 times the measured."}, "notes": ["BoltzTraP2 interpolated the bands from 290 irreducible k-points. The sums over the Fermi surface are at 300 K, without spin–orbit coupling. The plasma frequency is Drude's, unscreened. All electrons are taken to have one mean free path λ, which isn't calculated. Correlations that make electrons heavier are left out."], "structure": {"cell": {"a": 3.826, "c": 18.971}, "sites": [["Y", "3a", 0, 0, 0], ["Hf", "3b", 0, 0, 0.5], ["P", "6c", 0, 0, 0.2437]], "relaxed_in": "r²SCAN", "starting_structure": "a calculated one from the Alexandria database"}, "values": {"plasma_frequency_eV": 5.24, "rms_fermi_velocity_1e5_m_per_s": 7.82, "resistivity_times_mean_free_path_1e-16_ohm_m2": 14.7, "lowest_plasma_frequency_eV": 5.15, "highest_plasma_frequency_eV": 5.28, "resistivity_times_mean_free_path_along_best_axis_1e-16_ohm_m2": 14.5, "resistivity_times_mean_free_path_along_worst_axis_1e-16_ohm_m2": 15.0}, "ground_state": {"method": "r²SCAN", "program": "dft", "energy_above_hull_meV_per_atom": 14, "magnetic_order": "none"}, "notes_on_the_results": {"notes": ["The plasma frequency is 5.28 eV in the ab plane and 5.15 along c, with a root mean square of 5.24. On their own k-mesh, these sums have 0.34 states per eV and atom at the Fermi level.", "The resistivity times λ is 14.5 × 10⁻¹⁶ Ω m² in the ab plane and 15.0 along c, with a harmonic mean of 14.7."]}, "run_times": {"this_property": ["r²SCAN single point with band energies, 3 runs (4 atoms, 500 k-points): from 7 s (bands at 98 k-points) to 15 s (bands at 320 k-points) on 4 vCPUs (AMD EPYC), summing to 33 s.", "BoltzTraP2, band interpolation and Boltzmann transport, 2 runs (4 atoms, 3 bands): 6 s (290 irreducible k-points) and 7 s (98 irreducible k-points) on 4 vCPUs (AMD EPYC).", "Together these used 3.1 vCPU-minutes."]}}